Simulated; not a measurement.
{"molecule": "ClOF", "what": "The cross section and rate for the ionisation of fluorooxochlorine by electrons, with its polarisability, in the gas", "formula": "ClFO", "about": "Each species is calculated as one molecule in vacuum, in its lowest form found. Molecules are chosen to fill series, and some have never been made.", "series": ["The ions of MOF, in the gas", "The ions of ClOₙF, in the gas"], "method": {"structure": "The lowest form found of the neutral, a singlet, from starts that the learned potential OrbMol-v2 proposed. It was relaxed in ωB97X-D3(BJ), in PySCF.", "cross_section": "The binary-encounter-Bethe (BEB) model of Kim and Rudd (Phys. Rev. A 50, 3954), a formula with no fitted constant, on the binding and kinetic energies of Hartree–Fock orbitals from PySCF 2.15.1. Those are in def2-TZVP. The level with the largest share (96%) of the orbital that ωB97X-D3(BJ)'s ion lacks is moved to ωB97M-V's vertical ionisation energy, as is any that lies above that, and the others keep Hartree–Fock's energies, which are often too deep. The rates depend strongly on those levels, so they're rougher than the peak. It's the total over all the ions that a collision gives, but leaves out excitation followed by autoionisation. Orbitals of like energies are listed together. Atoms beyond Ne have that basis uncontracted, and SBKJC core potentials, after Huo and Kim (Chem. Phys. Lett. 319, 576). Ionisation from those cores is left out.", "on_G₀W₀'s_levels": "The same sum, on ωB97X-D3(BJ)'s orbitals in that basis, with their binding energies from PySCF's G₀W₀ (density-fitted, by analytic continuation), and with no level moved. Each estimates a band of the photoelectron spectrum, without spin–orbit coupling, though beyond about 20 eV a real band often breaks up into satellites. Levels that DFT puts deeper than 40 eV only keep DFT's energies, and are marked so. A level's make-up is Löwdin's, in the free atoms' orbitals.", "dipole_and_polarisability": "ωB97M-V without its VV10 term, in PySCF, with all electrons in x2c-TZVPPall and diffuse functions. The polarisability is the electronic part alone, from the dipole in small static fields."}, "checks_against_measurements": ["On 13 measured peak cross sections of main-group molecules (etchants, CO2 and halides of Si, Ga, Ge and Sn), BEB on Hartree–Fock's levels is off by a mean of 1.54 Å² (20.6%), and it misses the limits that were set beforehand (20% in values, 50% in their differences, and 85% of those with the right sign). Its mean signed error is -9.8%, and its largest is 3.71 Å². Its differences between related molecules are 38% off, and 10 of the 11 that are clearly not zero have the right sign. On those 13, BEB on G₀W₀'s levels is off by 22.7%, and misses the limits too. On 7 more (alcohols, oxides of nitrogen and C2H2), which are too few to judge, the two are off by 12.5% and 20.6%, or 16.1% and 19.5% with a rough value for SiMe4.", "The rates, and the cross sections away from the peak, aren't checked.", "On 240 measured photoelectron bands up to 20 eV, of 50 small closed-shell molecules with no metal (matched in order), G₀W₀ is off by a mean of 0.24 eV (1.6%) and at most 1.0 eV, which passes the limit of 3% that was set beforehand. On 58 measured first bands of closed shells, many with heavy atoms, G₀W₀ is off by a mean of 0.15 eV (1.3%) and at most 0.5 eV, which passes the limit of 3% that was set beforehand. Radicals' aren't checked.", "On 16 measured polarisabilities (of hydrides, halides, three metallocenes and OsO4), ωB97M-V is off by a mean of 0.31 Å³ (3.6%), which passes the limit of 6% that was set beforehand, as do its trends. It had no case like this one, so this counts as unchecked."], "vertical_ionisation_energy_eV": {"ωB97M-V": 10.82, "PBE0-D3(BJ)": 10.74, "r²SCAN-D4": 10.57, "B2GP-PLYP-D3(BJ)": 10.97, "CCSD(T)": 10.85}, "Hartree–Fock_orbitals_[binding_eV,kinetic_eV,electrons]": [[12.0, 54.8, 2, "moved to the ionisation energy"], [14.2, 64.4, 2], [17.2, 63.9, 2], [17.7, 63.0, 2], [19.9, 71.4, 2], [20.6, 59.6, 4], [29.0, 49.6, 2], [39.9, 60.8, 2], [44.9, 93.0, 2], [561.0, 794.6, 2], [717.2, 1013.5, 2]], "BEB_cross_section_Å²": {"12 eV": 0.0913, "15 eV": 0.356, "20 eV": 0.982, "30 eV": 2.51, "50 eV": 4.17, "70 eV": 4.83, "100 eV": 5.06, "200 eV": 4.45, "500 eV": 2.84, "1000 eV": 1.78}, "its_peak": {"eV": 101, "Å²": 5.06}, "BEB_rate_coefficient_for_Maxwellian_electrons_m³_per_s": {"kT = 2 eV": {"value": 5.5e-17, "with_the_methods'_highest_and_lowest_ionisation_energies": [5.1e-17, 6.4e-17]}, "kT = 3 eV": {"value": 5.1e-16, "with_the_methods'_highest_and_lowest_ionisation_energies": [4.9e-16, 5.6e-16]}, "kT = 5 eV": {"value": 3.9e-15, "with_the_methods'_highest_and_lowest_ionisation_energies": [3.8e-15, 4.1e-15]}, "kT = 10 eV": {"value": 2.5e-14, "with_the_methods'_highest_and_lowest_ionisation_energies": [2.5e-14, 2.6e-14]}}, "on_G₀W₀'s_levels": {"G₀W₀_levels_[binding_eV,kinetic_eV,electrons,make-up]": [[10.9, 58.5, 2, "55% O 2p, 38% Cl 3p"], [13.5, 68.3, 2, "67% O 2p, 22% F 2p"], [15.4, 75.8, 4, "63% F 2p, 23% O 2p"], [17.8, 60.9, 2, "31% O 2p, 29% F 2p"], [17.9, 47.2, 2, "49% Cl 3p, 35% F 2p"], [19.1, 57.5, 2, "41% F 2p, 35% Cl 3p"], [25.4, 53.5, 2, "43% Cl 3s, 25% O 2s"], [34.5, 65.7, 2, "44% O 2s"], [38.3, 85.0, 2, "71% F 2s"], [524.5, 793.9, 2, "100% O 1s", "DFT's"], [675.0, 1012.9, 2, "100% F 1s", "DFT's"]], "BEB_cross_section_Å²": {"12 eV": 0.0825, "15 eV": 0.369, "20 eV": 1.25, "30 eV": 3.02, "50 eV": 4.85, "70 eV": 5.53, "100 eV": 5.74, "200 eV": 5.0, "500 eV": 3.16, "1000 eV": 1.97}, "its_peak": {"eV": 97, "Å²": 5.74}, "BEB_rate_coefficient_for_Maxwellian_electrons_m³_per_s": {"kT = 2 eV": 5.8e-17, "kT = 3 eV": 5.8e-16, "kT = 5 eV": 4.7e-15, "kT = 10 eV": 3e-14}, "agreement": "Its first level, at 10.87 eV, is within 1% of ωB97M-V's vertical ionisation energy. Its peak is 14% above that on Hartree–Fock's levels, and its rate at kT = 3 eV is 13% above theirs."}, "in_ωB97M-V": {"dipole_moment_D": 2.0, "mean_polarisability_Å³": 3.59}, "atoms_in_ωB97X-D3(BJ)_Å": "Cl 0.000 0.000 0.000; O -1.466 0.089 -0.145; F 0.548 -1.406 -0.695", "run_times": ["ωB97X-D3(BJ) relaxations of a neutral species, with its vibrations, and its single points in four functionals and with spin–orbit coupling, and its ions at that structure, its Hartree–Fock orbitals and its dipole in small fields, in PySCF (3 atoms): 76 s on 4 vCPUs (AMD EPYC).", "ωB97X-D3(BJ) single points of a neutral and its cation, with the neutral's Hartree–Fock orbitals and G0W0 levels, in PySCF (3 atoms): 19 s on 4 vCPUs (AMD EPYC)."]}